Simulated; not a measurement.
{"film": "amorphous InGaZnO₄ of low density (5.53 g/cm³)", "defect": "an added water molecule", "series": "Water molecules in amorphous InGaZnO₄ of low density (5.53 g/cm³), from site to site", "method": "Plane-wave PAW DFT in our DFT code, at the one k-point (¼, ¼, ¼) and at the film's own fixed lattice. r²SCAN found the structures, with the middle of a smooth cutoff at 330 eV in the searches and then at 540 eV. HSE06, DD-PBE0 and HISS are single points at those structures, at 510 eV. DD-PBE0 has 1/ε∞ = 0.292 of exact exchange, by the film's calculated ε∞, and HISS is a double range-separated hybrid. An even number of electrons was relaxed without spin, and then tested for a lower magnetic state in r²SCAN, but not in the hybrids. \"HSE06, relaxed\" is no single point, but has each structure converged again in HSE06. At each charge DFT relaxed starting structures about the site. Where a first round of those gave a form of the wanted sort, with an even number of electrons, a learned potential proposed more. The lowest form of that sort was taken, which needn't be the lowest in the cell. Where hops were searched, it then settled, step by step, into any lower minimum that it reaches with its charge kept, either over less than 0.2 eV or, if that minimum is no hop away, by a way no higher than its lowest hop. The film wasn't annealed about it. Only the neutral molecule was searched, whole or split into two hydroxyls. For those, each H in turn was also tried on every O within 6 Å of the chosen one, so they needn't be neighbours. The first starts lay within about 3.5 Å of the chosen O, and were followed wherever they relaxed to. No dispersion correction was added, which would lower a molecule's energy in the film. Its turning and rattling are treated as harmonic vibrations, which is crude in a wide void. A formation energy counts from the free molecule at rest. The edges are from a 2×2×2 mesh through Γ. Electrons that spread over more than a quarter of the atoms are the band's, and give no value. Atoms' charges and spins, lengths and harmonic wavenumbers are r²SCAN's, the last with all but the defect's own atoms held. A free energy adds the ideal gases, those atoms' modes and an O₂'s spin states, less the chosen O's three modes for each O of the film that those atoms include or replace, and no other change in the film's vibrations or edges. To see whether the glass itself had relaxed, each of r²SCAN's forms was undone and relaxed, which can miss a gain. A form one hop away wasn't, and may include one. It's the end of a hop that was recorded, and others may end lower. In, Ga and Zn count as bonded to O, F or N within 2.65, 2.35 and 2.5 Å, and to Cl within 0.35 more. Two anions are bonded within 2.1 Å, or 2.3 with Cl. A metal's count of O leaves out an added O₂. Its bond to O is broken or made if it passes that length by 0.15 Å on both sides. Coordinates are in Å from the middle of the defect's anions, or from the O that has most of a lone hole, as are a form's distances to the chosen site and to other forms. The film's change leaves out any atom that is added or taken out, with its bonds.", "film's_making": "The film is modelled by 8 cubic, periodic and stoichiometric cells of 168 atoms, with no surface and no hydrogen of their own. A learned potential cooled each from a melt, at 10 K/ps from 1,900 to 700 K, in a swollen box that it then released, which left it less dense, with wider voids. r²SCAN relaxed the cells to zero pressure, though a cube keeps a shear stress of about 1 GPa, and aged them: it put a vacancy (neutral, and +2) or a proton at each O, or a hydride beside each metal atom, relaxed, undid that and relaxed again, and kept any form that was over 0.04 eV lower with no O–O or metal–metal bond. A wider search can still find lower ones. A sputtered or ALD film isn't made so, and its structure may differ.", "known_errors": "At 30 sites of ten such defects in three compositions, r²SCAN's search was repeated with up to twice the starts and other random shakes. Of their 55 forms, 51 kept their energy within 0.05 eV. The other four differed by 0.3 to 0.5 eV (20 to 35% of r²SCAN's mean gap), two each way, so a search can miss a lower form. In cells four times as large, relaxed again in r²SCAN at the lower cutoff and with no new search, 55 formation energies moved by 0.13 eV, and 39 levels by 0.12 (root mean squares; both about 9% of that gap). Those of charged added O, of two holes and of two trapped electrons moved by up to 0.5. At the same structures, 16 r²SCAN levels differed in VASP by 0.04 eV, and 47 formation energies by 0.08 (root mean squares; 3 and 6% of that gap).", "lab_check": "No energy or level of this defect in an amorphous film was compared with a measurement, so those and their trends with composition are unchecked. In crystals, the enthalpies of making Zn(OH)₂, GaOOH and In(OH)₃ from their metals' oxides and water vapour were compared with measured ones, at 298 K and with r²SCAN's harmonic modes. HSE06's were 20% off (0.14 eV for each H₂O; a root mean square), within our bar of 0.2 eV, DD-PBE0's 19%, HISS's 18% and r²SCAN's 6%. HSE06's changes between metals were off by 97% of the measured changes (0.2 eV), which misses our bar of 50%, mostly as it binds GaOOH's water too weakly. The other hybrids' were about as far off, and r²SCAN's by 25%.", "cell": {"atoms": "In24 Ga24 Zn24 O96", "side_Å": 13.11, "film's_density_g/cm³": 5.53}, "site": "cell 1, site 157, an O that was chosen beside its cell's widest void", "cell's_gap_eV": {"r²SCAN": 1.36, "HSE06": 2.53, "DD-PBE0": 3.64, "HISS": 3.42, "HSE06, relaxed": 2.61}, "charges": [{"charge": "0", "starting_structures": "168", "it_is": "two hydroxyls", "its_anions": [{"atom": "O", "its_metals_(and_how_many_O_each_has)": "Zn at 1.96 Å (4 O), In at 2.22 Å (6 O)", "Bader_charge_e": -1.28}, {"atom": "O", "its_metals_(and_how_many_O_each_has)": "In at 2.23 Å (6 O), In at 2.23 Å (6 O), In at 2.57 Å (6 O)", "Bader_charge_e": -1.26}], "hydrogen": [{"nearest_O_Å": 0.963, "next_O_Å": 2.97, "between_those_O_Å": 2.96, "nearest_O's_metals": "In at 2.23 Å (6 O), In at 2.23 Å (6 O), In at 2.57 Å (6 O)", "other_H_Å": 6.296, "Bader_charge_e": 0.58}, {"nearest_O_Å": 0.988, "next_O_Å": 1.73, "between_those_O_Å": 2.68, "nearest_O's_metals": "Zn at 1.96 Å (4 O), In at 2.22 Å (6 O)", "other_H_Å": 6.296, "Bader_charge_e": 0.61}], "from_the_chosen_site_Å": 2.43, "film's_change": {"furthest_move": "O by 1.23 Å", "move_over_0.5_Å": "5 O and 1 Ga", "bonds_broken": "2 In–O and 2 Ga–O", "bonds_made": "1 Ga–O"}, "atoms_within_3.5_Å_xyz": "Ga 0.20 -1.26 -0.51; O -0.87 0.92 0.65; O 1.40 -0.72 0.89; O -0.16 -0.05 -1.87; Ga 0.32 0.45 1.91; Ga -1.35 1.32 -1.06; O -1.37 -2.06 0.02; H -2.30 0.61 1.58; O 1.28 -2.59 -1.16; O -0.46 -0.85 2.99; O -0.66 2.93 -1.71", "its_own_atoms'_wavenumbers_cm⁻¹": [3803, 3251, 1052, 977, 754, 488, 414, 404, 374, 322, 282, 168], "formation_energy_eV": {"r²SCAN": -1.36, "HSE06": -1.18, "DD-PBE0": -1.28, "HISS": -1.57, "HSE06, relaxed": -1.17}, "to_add_for_a_free_energy_eV": {"against": "0.01 bar of H₂O"}, "lowest_form_of_the_other_sort": {"it_is": "a whole molecule", "its_anions": [{"atom": "O", "its_metals_(and_how_many_O_each_has)": "In at 2.30 Å (6 O)", "Bader_charge_e": -1.23}], "hydrogen": [{"nearest_O_Å": 1.003, "next_O_Å": 1.64, "between_those_O_Å": 2.63, "nearest_O's_metals": "In at 2.30 Å (6 O)", "other_H_Å": 1.582, "Bader_charge_e": 0.64}, {"nearest_O_Å": 0.963, "next_O_Å": 2.76, "between_those_O_Å": 3.23, "nearest_O's_metals": "In at 2.30 Å (6 O)", "other_H_Å": 1.582, "Bader_charge_e": 0.6}], "from_the_chosen_site_Å": 3.26, "film's_change": {"furthest_move": "O by 0.20 Å"}, "its_own_atoms'_wavenumbers_cm⁻¹": [3820, 2984, 1598, 1011, 594, 414, 275, 219, 130], "formation_energy_eV": {"r²SCAN": -1.02, "HSE06": -0.76, "DD-PBE0": -0.79, "HISS": -0.87, "HSE06, relaxed": -0.76}, "to_add_for_a_free_energy_eV": {"against": "0.01 bar of H₂O"}}}], "two_hydroxyls_over_the_whole_molecule_eV": {"r²SCAN": -0.34, "HSE06": -0.41, "DD-PBE0": -0.5, "HISS": -0.7, "HSE06, relaxed": -0.41}, "notes": ["At charge 0, the film doesn't go back once the defect is undone, but in r²SCAN stays 0.56 eV over where it began."], "note_on_the_runs": "A run of rough relaxations has up to four, with the time of all and the steps of the longest.", "run_times": ["rough r²SCAN relaxations of a search, in our DFT code, 46 runs (168 to 171 atoms): 75 to 2,039 s each on 4 vCPUs (AMD EPYC, Intel Xeon).", "relaxations with a learned potential, and not DFT (171 atoms): 6 s on one shared H100.", "r²SCAN relaxation and single point, in our DFT code, 3 runs (168 to 171 atoms): 374 to 690 s each on 8 vCPUs (Intel Xeon).", "single points in HSE06, DD-PBE0, HISS, with the search for lower states, in our DFT code, 2 runs (171 atoms): 51 to 57 s each on one H100.", "HSE06 relaxation and single point, in our DFT code, 2 runs (171 atoms): 27 to 32 s each on one H100.", "r²SCAN force constants by finite differences, in our DFT code, 3 runs (168 to 171 atoms): 436 to 2,555 s each on 8 vCPUs (Intel Xeon).", "the molecule H₂O in each method, with its modes, in our DFT code (3 atoms): 163 s on 8 vCPUs (AMD EPYC).", "rough r²SCAN relaxations of a search, in our DFT code (168 atoms): 42 s on 8 vCPUs (AMD EPYC).", "r²SCAN relaxation and single point, in our DFT code (168 atoms): 12 s on one H200.", "single points in HSE06, DD-PBE0, HISS, with the search for lower states, in our DFT code (168 atoms): 39 s on one H200.", "HSE06 relaxation and single point, in our DFT code (168 atoms): 20 s on one H200.", "single points in r²SCAN, HSE06, DD-PBE0, HISS, with the search for lower states, in our DFT code (168 atoms): 120 s on one H200.", "single points in HSE06, with the search for lower states, in our DFT code (168 atoms): 39 s on one H200."]}